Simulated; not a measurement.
{"fragment": "O2", "formula": "O2", "covered_by": "acac*, 3 in the cell, or 1.9 a nm²", "abbreviations": {"acac": "acetylacetonate, C5H7O2"}, "face": "Rh(111)", "about": "Part of a network of reactions for the thermal atomic layer deposition of Rh on itself. The slab was cut from the crystal at rev-vdW-DF2's lattice (a = 3.811 Å), and is 6.6 Å thick, with its lowest 50% of atoms held. In rev-vdW-DF2's tests of this slab with Cl, CO and an adatom, a finer k-mesh than the energies' moved an energy of adsorption by up to 0.01 eV (0.6%), a wider cell (where the site was the same) by 0.04 eV (2.1%), and more held layers by 0.06 eV (3.0%), where the percentages are of those energies' mean size. The clean slab has no moment in rev-vdW-DF2, but r²SCAN+rVV10 has a magnetic state that is 3 meV an atom lower, which isn't used.", "method": "Plane-wave PAW DFT in our DFT code. rev-vdW-DF2 made the structures and vibrations, from starts that learned potentials proposed, and r²SCAN+rVV10, optB88-vdW and RPBE are single points on those structures. optB88-vdW is close kin to rev-vdW-DF2, so their agreement shows little. RPBE has no dispersion, so it binds large fragments too weakly, to the slab and to each other. A star marks what is adsorbed. Energies are electronic, with no zero-point energy unless they say so. PET-MAD ran with D3 dispersion. The slab is Rh100, with its lowest 50 atoms held, in a cell of 1.57 nm² by 25 Å, with a dipole correction. Its k-mesh is 2×2 shifted for structures and 3×3 for energies, which are extrapolated from a Gaussian smearing of 0.2 eV. Each energy had a search for lower electronic states. rev-vdW-DF2's also tested for a magnet, and the other methods have spin only where it found one. In a bond or a structure the slab's atoms are marked (s) and the layer's (l), and z is from the slab's highest atom under the layer alone. Atoms count as bonded within 1.22 times the sum of their covalent radii plus 0.1 Å, and hollows of different stacking aren't told apart. Wavenumbers are with the slab held still, so by the reduced mass the stretch of a bond to one of its atoms is too low, by up to about half where that atom is much the lighter. The layer is held still too, so the stretch of a heavy atom's bond to one of its light atoms can be several times too low. The layer's copies are spectators, and whatever the equation names is added to them. Every structure has that same count, which stay whole on the slab but are arranged anew, and its energy is taken against the layer alone, as its own search arranged it, which needn't be the lowest way. What is added can squeeze the spectators into the rest of a small cell, which can cost more than on a wide face at this coverage. Only a metal atom that is added, bare or in a complex, may bond to spectators, and not if one of its ligands is their like. Any other bond to one counts as another species, and so as another step. Whether such a layer would form, or last at a process's temperature, isn't tested here.", "the_layer_alone_in_rev-vdW-DF2": {"copies_by_their_bonds": {"C to 1 Rh (×3); O to 1 Rh; O to 2 Rh": 3}}, "known_errors": ["Against 9 binding energies of H, O and small molecules on Ru, Rh and Ir, derived from measurements, the mean absolute error was 0.33 eV (29% of the mean size) in rev-vdW-DF2, 0.49 (43%) in r²SCAN+rVV10, 0.33 (29%) in optB88-vdW and 0.29 (25%) in RPBE. In rev-vdW-DF2, all of them were too strong. RPBE's error is mostly that of NH₃ and two alkanes, which it binds too weakly or not at all. In rev-vdW-DF2, 7 differences between them of over 0.2 eV (0.61 on average) were 25% off, and 100% had the right sign. So rev-vdW-DF2 missed our pass mark (0.2 eV and 25%, with differences under 50% off and 85% right in sign). Trends between faces are barely tested. No measured case had a halogen, a precursor or a large ligand, or was on Mo or a compound.", "That check is of clean faces. Among spectators only two values were checked, water's binding among O on Ru and CO's barrier to burning among O on Rh (with 0.44 of a layer, against the measured 0.5), and the mean absolute error was 0.18 eV (20% of the mean size) in rev-vdW-DF2, 0.33 (37%) in r²SCAN+rVV10, 0.18 (21%) in optB88-vdW and 0.27 (30%) in RPBE. These are too few for a pass.", "A lower arrangement may exist. A fragment that is no step's reactant has seldom had such a start.", "Of 161 random states and tops on covered faces, a search twice as long from another seed found one lower by over 0.1 eV for 29 (18%), by 1.12 eV at most, and only a higher one for 25. It found one for 1 of the 2 that had none.", "In 14 random cases with no spin in the narrower cells, VASP's r²SCAN+rVV10 gave the saddles' heights over their two ends within 0.008 eV of this program's on average (1.0% of their mean size), and 0.04 eV at worst."], "search": "The learned potential PET-MAD relaxed 56 starts, and then 32 changes to the lowest. The starts brought the free molecule down onto the layer or into a hole in it, or took its poses from the clean face, so a lower form may lie behind a barrier. Another learned potential relaxed the lowest again. DFT relaxed 5 of the proposed structures. The given state is from one that was taken from the path of a step.", "reaction": "O2(g) → O2*", "its_energy_eV": {"covered": {"rev-vdW-DF2": -1.8, "r²SCAN+rVV10": -1.81, "optB88-vdW": -1.87, "RPBE": -0.92, "range": "0.95 eV, 59% of their mean size (0.07 eV without RPBE)", "signs": "agree"}}, "in_rev-vdW-DF2": {"bonded": "O to 1 Rh; O to 2 Rh", "bonds_to_the_slab_Å": {"O1–Rh(s)": [1.97], "O2–Rh(s)": [2.12, 2.12]}, "own_bonds_Å": {"O1–O2": 1.44}, "bader_charge_e": -0.79, "bader_charges_e": {"O1": -0.37, "O2": -0.41}, "work_function_eV": {"the_layer_alone": 4.37, "with_it": 4.49}, "wavenumbers_cm-1": "152 215 271 377 461 672", "to_the_nearest_spectators_Å": ["O1–H(l) 2.80", "O2–H(l) 2.98", "O1–O(l) 3.33"], "structure_Å": "O1 0.00 0.00 1.75; O2 0.03 1.42 1.52; Rh(s) 0.05 -0.66 -0.11; Rh(s) -1.28 1.70 -0.11; Rh(s) 1.36 1.71 -0.11; H(l) 2.66 -0.44 2.49; H(l) 0.03 4.21 2.56; O(l) -1.65 -2.90 1.90"}, "notes": ["So that value says nothing of the layer's effect, and isn't given."], "run_times": ["a search for a fragment's layers with the learned potential PET-MAD (226 atoms): 5,466 s on 16 vCPUs (AMD EPYC).", "anneals by molecular dynamics, and relaxations with a learned potential, and not DFT (142 atoms): 129 s on one shared H100.", "relaxations with a learned potential, and not DFT, 2 runs (142 to 144 atoms): 2 s each on one shared H100.", "rev-vdW-DF2 relaxation of a slab in our DFT code, 10 runs (142 to 144 atoms): 173 to 1,045 s each on 16 vCPUs (AMD EPYC).", "a run of our DFT code that needed more memory (142 atoms): 953 s on 16 vCPUs (AMD EPYC).", "rev-vdW-DF2 single point on a slab in our DFT code, with a search for lower electronic states (142 atoms): 484 s on 32 vCPUs (AMD EPYC).", "a search for a fragment's poses with the learned potential PET-MAD (102 atoms): 197 s on 16 vCPUs (AMD EPYC).", "a search for a fragment's poses among spectators with the learned potential PET-MAD, 2 runs (144 atoms): 346 to 347 s each on 16 vCPUs (AMD EPYC).", "rev-vdW-DF2 single point on a slab in our DFT code, with a search for lower electronic states, 4 runs (142 to 144 atoms): 87 to 1,373 s each on 16 vCPUs (AMD EPYC).", "r²SCAN+rVV10 single point on a slab in our DFT code, with a search for lower electronic states, 2 runs (142 to 144 atoms): 516 to 538 s each on 16 vCPUs (AMD EPYC).", "optB88-vdW single point on a slab in our DFT code, with a search for lower electronic states, 2 runs (142 to 144 atoms): 120 to 153 s each on 16 vCPUs (AMD EPYC).", "RPBE single point on a slab in our DFT code, with a search for lower electronic states, 2 runs (142 to 144 atoms): 110 to 143 s each on 16 vCPUs (AMD EPYC).", "rev-vdW-DF2 force constants of an adsorbate by finite differences in our DFT code (144 atoms): 660 s on 16 vCPUs (AMD EPYC)."]}